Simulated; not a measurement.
{"material": "YPt₃ on AlGaN₂(000-1)", "family": "contacts to nitride semiconductors", "design": {"semiconductor": "AlGaN2", "face": "(000-1)", "contact": "YPt3"}, "name": "YPt₃ on AlGaN₂(000-1)", "semiconductor": "AlGaN2", "semiconductor_face": "(000-1)", "contact": "YPt3", "contact_structure": "relaxed from COD 1537937", "contact_space_group": "Pm-3m", "spin": "none, so any magnetic order is left out", "terminating_element": null, "segregated_element": null, "method": "Periodic cells of alternating semiconductor and contact, each with two interfaces and its own orientation of the contact, which takes the strain. The learned potential PET-MAD chose each cell's endings and arrangement. Our DFT code then relaxed all but the semiconductor's middle in r²SCAN (PAW, 480 eV). A barrier joins r²SCAN's Fermi level to the bulk's HSE06 band edges through the electrostatic potential in that middle, with spin–orbit coupling in the valence edge. It is the named face's, and the interface energy is the mean of that face's and the opposite one's. The interface energy is against the bulk semiconductor and the strained contact, whose strain energy is the learned potential's, at the chemical potentials given, which are in the middle of any range that is left free, and against the pure element for any added atoms. That with no reservoir has each cell at the potentials that favour it least, of those that the two crystals allow with the difference between the two mixed elements held as given. A relaxation has settled once its forces are under 0.12 eV/Å and the next step promises under 0.03 eV, or once they are under 0.35 eV/Å and two steps have gained under 0.03 eV.", "check_against_measurements": {"summary": "This method failed its comparison with measurements on such contacts. Against published electron barriers of 13 contacts on GaN and AlN, it was 1.16 eV off (root mean square), though studies of n-type and p-type layers differ by more than that among themselves. Within one study, the difference between two contacts was 1.00 eV off, which is worse than the 0.42 eV of predicting none. AlGaN₂, BN, most compounds and interface energies are unchecked. That comparison came before the search was made to favour stoichiometric faces, and a rerun of most of its cases was still worse than predicting none. The calculated gaps of GaN and AlN are 3.15 and 5.61 eV, against a measured 3.43 (Liu et al., MRS Proceedings) and 6.02 (Physical Review B 82, 075208, 2010). So these values are this method's, and aren't known to be a real contact's.", "properties": {}}, "notes": ["across this face the ordered alloy is a stack of pure planes, and each face is tried with only three of its four endings, so which parent compound's layer the contact meets, and a surplus of up to a plane, needn't be a preference", "on this polar face the barrier is rough, as the potential's slope in the semiconductor's middle is followed in a straight line to the face", "every interface is clean and at 0 K; the search lets the outer 3 to 4 Å of each crystal mix, which for a reactive metal can take up most or all of the contact, as that may be only 11 Å thick", "the search is short and can miss the lowest arrangement, and the barriers have no image lowering or band bending", "the k-mesh is shifted to leave out the zone's centre, so states at a band's very edge aren't sampled; a negative barrier means that the Fermi level lies in the band, and its size is rough", "VASP supplied the band edges' small steps from the k-mesh to the true extrema, and the spin–orbit shift", "the two mixed elements' chemical potentials differ as the energies of formation of AlN and GaN do, or as nearly as the contact allows", "in choosing the cells, any more or less N than a stoichiometric face has was priced at whichever end of the semiconductor's range of chemical potentials favours it least", "AlGaN₂ is an ordered crystal, which stands for the alloy with equal parts", "the search could add or remove outer atoms, so the element that meets the contact needn't be the one that usually ends this face"], "caution": "Some of these results are doubtful; see the notes after them.", "electron_barrier_eV": 2.21, "hole_barrier_eV": 1.97, "hse06_band_gap_eV": 4.18, "interface_energy_J_per_m2": 0.87, "interface_energy_with_no_reservoir_J_per_m2": 1.88, "values_are": "means over the cells", "cells_without_a_result": 0, "barrier_standard_error_eV": 0.41, "barrier_standard_error_is": "from these cells' scatter", "chemical_potentials_against_the_elements_eV": {"Al": -2.6, "Ga": -0.65, "N": -0.65, "Y": -2.14, "Pt": -0.71}, "cells": [{"contact_face": "(110)", "contact_strains_percent": [2.4, -6.0], "area_angstrom2": 68.5, "formula": "Al40Ga33N72Pt40Y15", "electron_barrier_eV": 2.62, "hole_barrier_eV": 1.56, "interface_energy_J_per_m2": 1.67, "rough_electron_barrier_at_the_opposite_face_eV": 1.45, "k_mesh": [6, 2, 1], "largest_force_eV_per_angstrom": 0.119, "relaxation_settled": true, "thickest_mixed_layer_angstrom": 0.0, "contact_atoms": 55, "contact_atoms_over_3.6_angstrom_from_the_semiconductors": 40, "structure_from_the_learned_potential": {"lattice_angstrom": [[4.718, 2.724, 0.0], [-6.291, 10.896, 0.0], [5.453, -3.257, 37.889]], "species": ["Y", "Y", "Pt", "Pt", "Y", "Pt", "Pt", "Pt", "Pt", "Pt", "Pt", "Pt", "Pt", "Pt", "Y", "Y", "Y", "Pt", "Pt", "Al", "Al", "Al", "N", "N", "N", "Al", "N", "N", "N", "N", "Al", "N", "Al", "Al", "Al", "Ga", "Ga", "N", "Ga", "N", "Ga", "N", "N", "N", "N", "Ga", "N", "Ga", "N", "Ga", "Ga", "Al", "Al", "Al", "Al", "Al", "Al", "Al", "Al", "N", "N", "N", "N", "N", "N", "N", "N", "Ga", "Ga", "Ga", "Ga", "Ga", "Ga", "Ga", "Ga", "N", "N", "N", "N", "N", "N", "N", "N", "Al", "Al", "Al", "Al", "Al", "Al", "Al", "Al", "N", "N", "N", "N", "N", "N", "N", "N", "Ga", "Ga", "Ga", "Ga", "Ga", "Ga", "Ga", "Ga", "N", "N", "N", "N", "N", "N", "N", "N", "Al", "Al", "Al", "Al", "Al", "Al", "Al", "Al", "N", "N", "N", "N", "N", "N", "N", "N", "Ga", "Ga", "Ga", "Ga", "Ga", "Ga", "Ga", "Ga", "N", "N", "N", "N", "N", "N", "N", "N", "Al", "Al", "Al", "Al", "Al", "Al", "Al", "Al", "N", "N", "N", "N", "N", "N", "N", "N", "Pt", "Pt", "Ga", "Pt", "Y", "Y", "Y", "Pt", "Pt", "Pt", "Pt", "Pt", "Pt", "Y", "Y", "Pt", "Pt", "Y", "Pt", "Pt", "Pt", "Pt", "Pt", "Pt", "Pt", "Y", "Y", "Y", "Pt", "Pt", "Pt", "Pt", "Pt", "Pt", "Pt", "Pt", "Pt"], "cartesian_positions_angstrom": [[-1.31, 10.363, -16.076], [0.721, 6.827, -16.151], [0.531, 1.738, -16.211], [-3.665, 9.002, -16.141], [2.89, 3.09, -16.172], [-1.64, 5.464, -16.182], [-3.557, 11.528, -14.676], [0.607, 4.27, -14.879], [-5.867, 10.18, -14.706], [-1.73, 2.914, -14.903], [-1.453, 7.834, -14.557], [-3.84, 6.521, -14.524], [-1.541, 10.907, -12.758], [0.474, 7.177, -12.687], [0.422, 1.868, -13.311], [-3.592, 9.034, -13.241], [-1.559, 5.21, -13.286], [1.979, 4.75, -12.549], [-2.944, 13.282, -12.616], [1.488, 8.086, -10.464], [-0.155, 10.859, -10.514], [3.113, 5.417, -10.394], [-1.58, 6.303, -10.116], [-3.172, 9.049, -10.222], [0.026, 3.63, -10.005], [-0.07, -0.0, -10.425], [1.58, 0.923, -10.071], [-0.019, 9.075, -9.898], [-1.576, 11.843, -9.783], [3.206, 3.672, -9.687], [-3.044, 10.996, -10.614], [1.618, 6.369, -9.726], [1.739, 2.843, -10.509], [-1.476, 8.149, -10.653], [0.184, 5.489, -10.556], [-0.006, 9.077, -7.928], [1.582, 6.356, -7.818], [-3.162, 10.868, -7.327], [-1.577, 11.815, -7.861], [1.561, 2.708, -7.276], [3.16, 3.644, -7.787], [-1.594, 8.161, -7.354], [-0.025, 5.443, -7.29], [-1.536, 13.626, -7.238], [0.018, 10.895, -7.306], [-4.718, 11.808, -7.982], [3.172, 5.472, -7.217], [-3.155, 9.07, -8.026], [1.576, 8.201, -7.279], [0.005, 3.631, -7.955], [-1.575, 6.339, -8.002], [0.008, 10.893, -5.389], [-3.152, 10.883, -5.394], [1.573, 8.186, -5.374], [-1.582, 8.168, -5.407], [3.156, 5.459, -5.338], [-0.012, 5.448, -5.375], [0.017, -0.001, -5.351], [1.567, 2.716, -5.367], [-1.574, 11.791, -4.831], [-4.706, 11.8, -4.806], [-0.013, 9.078, -4.834], [-3.144, 9.074, -4.828], [1.565, 6.363, -4.821], [-1.576, 6.364, -4.819], [3.146, 3.628, -4.814], [0.008, 3.639, -4.8], [-1.573, 11.804, -2.846], [-4.718, 11.804, -2.846], [0.0, 9.08, -2.846], [-3.145, 9.08, -2.846], [1.573, 6.356, -2.846], [-1.573, 6.356, -2.846], [3.145, 3.632, -2.846], [0.0, 3.632, -2.846], [0.0, 10.896, -2.178], [-3.145, 10.896, -2.178], [1.573, 8.172, -2.178], [-1.573, 8.172, -2.178], [3.145, 5.448, -2.178], [0.0, 5.448, -2.178], [0.0, 0.0, -2.178], [1.573, 2.724, -2.178], [0.0, 10.896, -0.286], [-3.145, 10.896, -0.286], [1.573, 8.172, -0.286], [-1.573, 8.172, -0.286], [3.145, 5.448, -0.286], [0.0, 5.448, -0.286], [0.0, 0.0, -0.286], [1.573, 2.724, -0.286], [-1.573, 11.804, 0.286], [-4.718, 11.804, 0.286], [0.0, 9.08, 0.286], [-3.145, 9.08, 0.286], [1.573, 6.356, 0.286], [-1.573, 6.356, 0.286], [3.145, 3.632, 0.286], [0.0, 3.632, 0.286], [-1.573, 11.804, 2.252], [-4.718, 11.804, 2.252], [0.0, 9.08, 2.252], [-3.145, 9.08, 2.252], [1.573, 6.356, 2.252], [-1.573, 6.356, 2.252], [3.145, 3.632, 2.252], [0.0, 3.632, 2.252], [0.0, 10.896, 2.919], [-3.145, 10.896, 2.919], [1.573, 8.172, 2.919], [-1.573, 8.172, 2.919], [3.145, 5.448, 2.919], [0.0, 5.448, 2.919], [0.0, 0.0, 2.919], [1.573, 2.724, 2.919], [0.003, 10.896, 4.816], [-3.142, 10.896, 4.811], [1.572, 8.169, 4.814], [-1.572, 8.171, 4.819], [3.146, 5.45, 4.82], [0.001, 5.446, 4.819], [0.002, 0.002, 4.814], [1.573, 2.728, 4.814], [-1.572, 11.804, 5.379], [-4.714, 11.808, 5.375], [0.002, 9.079, 5.386], [-3.145, 9.082, 5.388], [1.571, 6.355, 5.395], [-1.576, 6.351, 5.385], [3.146, 3.632, 5.382], [0.0, 3.632, 5.397], [-1.583, 6.345, 7.348], [3.146, 3.633, 7.346], [-1.572, 11.806, 7.342], [-4.698, 11.816, 7.332], [0.006, 9.08, 7.354], [-3.15, 9.086, 7.359], [1.566, 6.353, 7.368], [0.0, 3.63, 7.373], [0.02, 0.013, 7.973], [-1.57, 8.164, 7.984], [-0.011, 10.898, 8.003], [-3.14, 10.907, 8.014], [1.583, 2.723, 8.02], [3.139, 5.438, 8.011], [-0.014, 5.454, 8.027], [-3.15, 5.443, 8.036], [-6.226, 10.926, 9.845], [-1.561, 8.18, 9.87], [-0.045, 10.92, 9.908], [3.144, 5.399, 9.913], [1.603, 2.738, 9.934], [-0.009, 5.458, 9.934], [1.532, 8.145, 9.947], [-3.113, 10.922, 9.93], [-3.14, 9.069, 10.344], [-0.009, 3.633, 10.379], [1.611, 0.928, 10.51], [-0.027, 9.088, 10.503], [-1.605, 6.365, 10.484], [-1.586, 11.863, 10.535], [1.57, 6.327, 10.524], [3.19, 3.591, 10.538], [0.08, 3.367, 12.398], [-3.248, 9.04, 12.403], [-1.879, 6.706, 12.362], [-4.758, 11.373, 12.683], [3.676, 2.179, 12.412], [-0.385, 9.533, 12.739], [1.798, 5.762, 12.741], [-2.867, 5.554, 14.294], [-0.41, 6.974, 14.308], [-5.014, 9.275, 14.418], [-2.602, 10.657, 14.422], [-0.669, 1.806, 14.37], [1.709, 3.227, 14.434], [-0.578, 4.397, 15.615], [-2.705, 8.084, 15.658], [3.858, 2.155, 15.835], [-0.35, 9.459, 15.795], [1.497, 0.792, 15.91], [1.784, 5.769, 15.79], [-0.736, 1.95, 17.314], [-2.804, 5.552, 17.208], [-4.907, 9.169, 17.333], [1.612, 3.306, 17.322], [-0.469, 6.898, 17.216], [-2.552, 10.531, 17.336], [1.748, 5.808, 18.738], [-0.305, 9.362, 18.734], [3.849, 2.162, 18.75], [-0.606, 4.437, 18.749], [-2.664, 8.002, 18.72], [1.49, 0.801, 18.819], [1.614, 3.314, 20.243], [-0.448, 6.88, 20.25], [-2.562, 10.534, 20.194], [-0.747, 1.951, 20.252], [-2.795, 5.524, 20.253], [-4.909, 9.178, 20.194]]}, "structure_relaxed_in_r2scan": {"lattice_angstrom": [[4.718, 2.724, 0.0], [-6.291, 10.896, 0.0], [5.433, -3.206, 37.852]], "species": ["Y", "Y", "Pt", "Pt", "Y", "Pt", "Pt", "Pt", "Pt", "Pt", "Pt", "Pt", "Pt", "Pt", "Y", "Y", "Y", "Pt", "Pt", "Al", "Al", "Al", "N", "N", "N", "Al", "N", "N", "N", "N", "Al", "N", "Al", "Al", "Al", "Ga", "Ga", "N", "Ga", "N", "Ga", "N", "N", "N", "N", "Ga", "N", "Ga", "N", "Ga", "Ga", "Al", "Al", "Al", "Al", "Al", "Al", "Al", "Al", "N", "N", "N", "N", "N", "N", "N", "N", "Ga", "Ga", "Ga", "Ga", "Ga", "Ga", "Ga", "Ga", "N", "N", "N", "N", "N", "N", "N", "N", "Al", "Al", "Al", "Al", "Al", "Al", "Al", "Al", "N", "N", "N", "N", "N", "N", "N", "N", "Ga", "Ga", "Ga", "Ga", "Ga", "Ga", "Ga", "Ga", "N", "N", "N", "N", "N", "N", "N", "N", "Al", "Al", "Al", "Al", "Al", "Al", "Al", "Al", "N", "N", "N", "N", "N", "N", "N", "N", "Ga", "Ga", "Ga", "Ga", "Ga", "Ga", "Ga", "Ga", "N", "N", "N", "N", "N", "N", "N", "N", "Al", "Al", "Al", "Al", "Al", "Al", "Al", "Al", "N", "N", "N", "N", "N", "N", "N", "N", "Pt", "Pt", "Ga", "Pt", "Y", "Y", "Y", "Pt", "Pt", "Pt", "Pt", "Pt", "Pt", "Y", "Y", "Pt", "Pt", "Y", "Pt", "Pt", "Pt", "Pt", "Pt", "Pt", "Pt", "Y", "Y", "Y", "Pt", "Pt", "Pt", "Pt", "Pt", "Pt", "Pt", "Pt", "Pt"], "cartesian_positions_angstrom": [[-1.29, 10.339, -16.066], [0.742, 6.786, -16.173], [0.542, 1.722, -16.207], [-3.647, 8.975, -16.154], [2.911, 3.06, -16.187], [-1.615, 5.405, -16.183], [-3.541, 11.499, -14.666], [0.622, 4.224, -14.882], [-5.845, 10.156, -14.696], [-1.711, 2.872, -14.889], [-1.438, 7.791, -14.613], [-3.814, 6.48, -14.559], [-1.554, 10.948, -12.762], [0.406, 7.274, -12.66], [0.454, 1.847, -13.32], [-3.548, 8.988, -13.265], [-1.544, 5.194, -13.289], [1.939, 4.782, -12.542], [-2.938, 13.316, -12.65], [1.491, 8.095, -10.457], [-0.16, 10.874, -10.529], [3.109, 5.437, -10.4], [-1.578, 6.308, -10.061], [-3.163, 9.047, -10.196], [0.026, 3.646, -9.997], [-0.079, 0.015, -10.434], [1.582, 0.93, -10.068], [-0.015, 9.096, -9.888], [-1.581, 11.862, -9.789], [3.196, 3.686, -9.7], [-3.043, 10.983, -10.612], [1.617, 6.379, -9.718], [1.73, 2.854, -10.53], [-1.462, 8.138, -10.624], [0.18, 5.511, -10.568], [-0.007, 9.083, -7.932], [1.58, 6.359, -7.823], [-3.165, 10.87, -7.328], [-1.578, 11.822, -7.875], [1.559, 2.71, -7.278], [3.158, 3.649, -7.808], [-1.596, 8.162, -7.346], [-0.025, 5.442, -7.28], [-1.538, 13.633, -7.239], [0.015, 10.902, -7.299], [-4.721, 11.811, -8.002], [3.173, 5.475, -7.215], [-3.157, 9.068, -8.041], [1.571, 8.204, -7.266], [0.004, 3.635, -7.97], [-1.578, 6.335, -8.004], [0.006, 10.897, -5.392], [-3.155, 10.884, -5.401], [1.571, 8.188, -5.374], [-1.585, 8.169, -5.41], [3.156, 5.46, -5.343], [-0.013, 5.447, -5.376], [0.015, 0.002, -5.358], [1.566, 2.717, -5.374], [-1.577, 11.795, -4.829], [-4.707, 11.802, -4.806], [-0.014, 9.08, -4.828], [-3.146, 9.077, -4.824], [1.566, 6.364, -4.815], [-1.576, 6.365, -4.814], [3.146, 3.63, -4.812], [0.009, 3.639, -4.797], [-1.573, 11.804, -2.846], [-4.718, 11.804, -2.846], [0.0, 9.08, -2.846], [-3.145, 9.08, -2.846], [1.573, 6.356, -2.846], [-1.573, 6.356, -2.846], [3.145, 3.632, -2.846], [0.0, 3.632, -2.846], [0.0, 10.896, -2.178], [-3.145, 10.896, -2.178], [1.573, 8.172, -2.178], [-1.573, 8.172, -2.178], [3.145, 5.448, -2.178], [0.0, 5.448, -2.178], [0.0, 0.0, -2.178], [1.573, 2.724, -2.178], [0.0, 10.896, -0.286], [-3.145, 10.896, -0.286], [1.573, 8.172, -0.286], [-1.573, 8.172, -0.286], [3.145, 5.448, -0.286], [0.0, 5.448, -0.286], [0.0, 0.0, -0.286], [1.573, 2.724, -0.286], [-1.573, 11.804, 0.286], [-4.718, 11.804, 0.286], [0.0, 9.08, 0.286], [-3.145, 9.08, 0.286], [1.573, 6.356, 0.286], [-1.573, 6.356, 0.286], [3.145, 3.632, 0.286], [0.0, 3.632, 0.286], [-1.573, 11.804, 2.252], [-4.718, 11.804, 2.252], [0.0, 9.08, 2.252], [-3.145, 9.08, 2.252], [1.573, 6.356, 2.252], [-1.573, 6.356, 2.252], [3.145, 3.632, 2.252], [0.0, 3.632, 2.252], [0.0, 10.896, 2.919], [-3.145, 10.896, 2.919], [1.573, 8.172, 2.919], [-1.573, 8.172, 2.919], [3.145, 5.448, 2.919], [0.0, 5.448, 2.919], [0.0, 0.0, 2.919], [1.573, 2.724, 2.919], [0.002, 10.893, 4.815], [-3.144, 10.892, 4.811], [1.571, 8.166, 4.814], [-1.572, 8.168, 4.819], [3.145, 5.448, 4.82], [0.0, 5.443, 4.819], [0.001, -0.001, 4.813], [1.571, 2.724, 4.814], [-1.573, 11.802, 5.376], [-4.715, 11.804, 5.379], [0.003, 9.077, 5.384], [-3.146, 9.079, 5.385], [1.571, 6.352, 5.394], [-1.576, 6.348, 5.383], [3.145, 3.629, 5.381], [0.0, 3.628, 5.398], [-1.582, 6.338, 7.346], [3.144, 3.624, 7.341], [-1.574, 11.798, 7.335], [-4.7, 11.807, 7.338], [0.007, 9.074, 7.349], [-3.148, 9.078, 7.354], [1.566, 6.348, 7.366], [0.001, 3.624, 7.373], [0.014, 0.003, 7.979], [-1.567, 8.157, 7.976], [-0.012, 10.894, 7.998], [-3.138, 10.896, 8.013], [1.584, 2.714, 8.023], [3.14, 5.428, 8.013], [-0.011, 5.447, 8.023], [-3.149, 5.437, 8.033], [-6.239, 10.906, 9.85], [-1.563, 8.169, 9.86], [-0.044, 10.914, 9.896], [3.141, 5.386, 9.908], [1.599, 2.716, 9.935], [-0.017, 5.449, 9.927], [1.532, 8.142, 9.945], [-3.115, 10.906, 9.926], [-3.135, 9.053, 10.349], [-0.006, 3.627, 10.384], [1.603, 0.904, 10.494], [-0.032, 9.089, 10.494], [-1.601, 6.358, 10.485], [-1.59, 11.849, 10.541], [1.57, 6.313, 10.518], [3.182, 3.578, 10.554], [0.071, 3.379, 12.398], [-3.208, 8.994, 12.414], [-1.864, 6.707, 12.365], [-4.661, 11.285, 12.613], [3.695, 2.211, 12.463], [-0.378, 9.533, 12.722], [1.787, 5.802, 12.724], [-2.862, 5.567, 14.286], [-0.412, 6.98, 14.312], [-5.002, 9.276, 14.418], [-2.601, 10.649, 14.423], [-0.69, 1.866, 14.382], [1.673, 3.272, 14.437], [-0.594, 4.441, 15.673], [-2.701, 8.082, 15.677], [3.847, 2.181, 15.801], [-0.355, 9.473, 15.776], [1.496, 0.806, 15.874], [1.781, 5.79, 15.785], [-0.748, 1.967, 17.292], [-2.814, 5.571, 17.188], [-4.91, 9.182, 17.31], [1.611, 3.327, 17.304], [-0.471, 6.923, 17.204], [-2.548, 10.548, 17.317], [1.742, 5.837, 18.724], [-0.302, 9.377, 18.718], [3.845, 2.181, 18.727], [-0.61, 4.459, 18.736], [-2.663, 8.016, 18.695], [1.482, 0.82, 18.768], [1.614, 3.337, 20.209], [-0.445, 6.898, 20.248], [-2.564, 10.555, 20.165], [-0.747, 1.971, 20.212], [-2.796, 5.548, 20.248], [-4.915, 9.196, 20.158]]}}, {"contact_face": "(111)", "contact_strains_percent": [-6.0, -6.0], "area_angstrom2": 25.7, "formula": "Al14Ga15N27Pt13Y6", "electron_barrier_eV": 1.8, "hole_barrier_eV": 2.38, "interface_energy_J_per_m2": 0.08, "rough_electron_barrier_at_the_opposite_face_eV": 2.21, "k_mesh": [6, 6, 1], "largest_force_eV_per_angstrom": 0.074, "relaxation_settled": true, "thickest_mixed_layer_angstrom": 2.0, "contact_atoms": 19, "contact_atoms_over_3.6_angstrom_from_the_semiconductors": 10, "structure_from_the_learned_potential": {"lattice_angstrom": [[4.718, 2.724, 0.0], [-4.718, 2.724, 0.0], [2.558, 1.142, 38.395]], "species": ["Pt", "Y", "Pt", "Pt", "Ga", "Y", "N", "Al", "N", "N", "Al", "Ga", "Ga", "N", "N", "N", "Ga", "Al", "Al", "Al", "N", "N", "N", "Ga", "Ga", "Ga", "N", "N", "N", "Al", "Al", "Al", "N", "N", "N", "Ga", "Ga", "Ga", "N", "N", "N", "Al", "Al", "Al", "N", "N", "N", "Ga", "Ga", "Ga", "N", "N", "N", "Al", "Al", "Al", "N", "N", "N", "Ga", "Ga", "Y", "Pt", "Pt", "Pt", "Y", "Pt", "Pt", "Y", "Pt", "Pt", "Pt", "Y", "Pt", "Pt"], "cartesian_positions_angstrom": [[1.67, 2.39, -15.003], [0.006, -0.178, -14.631], [-0.12, 2.632, -12.918], [-2.496, 1.329, -12.881], [2.392, 1.128, -13.042], [-0.003, 5.43, -11.038], [3.054, 3.664, -9.871], [-1.552, 2.68, -10.451], [-0.014, 3.529, -9.864], [-3.034, 3.698, -9.956], [1.55, 2.761, -10.45], [-0.002, 3.632, -7.92], [-3.142, 3.634, -7.964], [1.571, 2.716, -7.271], [0.01, 5.452, -7.291], [-1.58, 2.725, -7.272], [3.146, 3.626, -7.924], [-1.576, 2.724, -5.379], [0.004, 0.002, -5.384], [1.574, 2.72, -5.378], [-3.147, 3.63, -4.805], [-1.572, 0.906, -4.811], [-0.0, 3.632, -4.812], [-3.145, 3.632, -2.846], [-1.573, 0.908, -2.846], [0.0, 3.632, -2.846], [-1.573, 2.724, -2.178], [0.0, 0.0, -2.178], [1.573, 2.724, -2.178], [-1.573, 2.724, -0.286], [0.0, 0.0, -0.286], [1.573, 2.724, -0.286], [-3.145, 3.632, 0.286], [-1.573, 0.908, 0.286], [0.0, 3.632, 0.286], [-3.145, 3.632, 2.252], [-1.573, 0.908, 2.252], [0.0, 3.632, 2.252], [-1.573, 2.724, 2.919], [0.0, 0.0, 2.919], [1.573, 2.724, 2.919], [-1.571, 2.725, 4.809], [0.002, 0.0, 4.808], [1.573, 2.724, 4.808], [-3.145, 3.632, 5.392], [-1.572, 0.907, 5.388], [0.001, 3.632, 5.394], [-1.573, 0.906, 7.34], [1.572, 0.911, 7.347], [0.002, 3.634, 7.351], [-1.574, 2.72, 8.014], [-0.002, 0.005, 8.024], [1.576, 2.726, 8.026], [-1.577, 2.699, 9.891], [-0.015, 0.022, 9.908], [1.596, 2.738, 9.911], [0.005, 3.635, 10.456], [1.569, 0.911, 10.481], [-1.571, 0.91, 10.555], [-0.271, 3.649, 12.37], [-2.913, 3.646, 12.434], [-1.583, 0.924, 12.908], [0.738, 2.313, 14.19], [0.736, 4.979, 14.191], [-1.138, 0.926, 15.701], [-2.105, 3.645, 16.297], [1.02, 3.642, 16.65], [-2.916, 2.273, 18.914], [-0.544, 0.921, 18.356], [-0.546, 3.645, 18.907], [1.8, 2.296, 18.906], [3.366, 2.302, 21.188], [1.006, 3.669, 22.092], [1.01, 0.943, 21.189], [-1.348, 2.297, 21.248]]}, "structure_relaxed_in_r2scan": {"lattice_angstrom": [[4.718, 2.724, 0.0], [-4.718, 2.724, 0.0], [2.582, 1.115, 38.373]], "species": ["Pt", "Y", "Pt", "Pt", "Ga", "Y", "N", "Al", "N", "N", "Al", "Ga", "Ga", "N", "N", "N", "Ga", "Al", "Al", "Al", "N", "N", "N", "Ga", "Ga", "Ga", "N", "N", "N", "Al", "Al", "Al", "N", "N", "N", "Ga", "Ga", "Ga", "N", "N", "N", "Al", "Al", "Al", "N", "N", "N", "Ga", "Ga", "Ga", "N", "N", "N", "Al", "Al", "Al", "N", "N", "N", "Ga", "Ga", "Y", "Pt", "Pt", "Pt", "Y", "Pt", "Pt", "Y", "Pt", "Pt", "Pt", "Y", "Pt", "Pt"], "cartesian_positions_angstrom": [[1.652, 2.418, -14.999], [0.007, -0.126, -14.59], [-0.122, 2.6, -12.948], [-2.501, 1.314, -12.862], [2.41, 1.144, -13.028], [-0.007, 5.426, -11.006], [3.052, 3.669, -9.859], [-1.556, 2.68, -10.464], [-0.012, 3.512, -9.864], [-3.025, 3.701, -9.946], [1.558, 2.758, -10.45], [-0.003, 3.625, -7.925], [-3.138, 3.636, -7.967], [1.57, 2.714, -7.267], [0.01, 5.45, -7.292], [-1.581, 2.725, -7.269], [3.141, 3.628, -7.92], [-1.576, 2.725, -5.378], [0.004, 0.0, -5.388], [1.572, 2.719, -5.378], [-3.147, 3.63, -4.802], [-1.571, 0.906, -4.809], [-0.0, 3.632, -4.808], [-3.145, 3.632, -2.846], [-1.573, 0.908, -2.846], [0.0, 3.632, -2.846], [-1.573, 2.724, -2.178], [0.0, 0.0, -2.178], [1.573, 2.724, -2.178], [-1.573, 2.724, -0.286], [0.0, 0.0, -0.286], [1.573, 2.724, -0.286], [-3.145, 3.632, 0.286], [-1.573, 0.908, 0.286], [0.0, 3.632, 0.286], [-3.145, 3.632, 2.252], [-1.573, 0.908, 2.252], [0.0, 3.632, 2.252], [-1.573, 2.724, 2.919], [0.0, 0.0, 2.919], [1.573, 2.724, 2.919], [-1.574, 2.725, 4.81], [-0.001, -0.0, 4.81], [1.571, 2.724, 4.81], [-3.147, 3.632, 5.389], [-1.574, 0.908, 5.386], [-0.001, 3.632, 5.392], [-1.576, 0.907, 7.343], [1.569, 0.91, 7.348], [-0.002, 3.632, 7.353], [-1.578, 2.721, 8.011], [-0.005, 0.003, 8.014], [1.573, 2.724, 8.018], [-1.583, 2.705, 9.899], [-0.017, 0.015, 9.906], [1.586, 2.732, 9.911], [0.001, 3.634, 10.453], [1.561, 0.91, 10.478], [-1.575, 0.908, 10.534], [-0.22, 3.638, 12.398], [-2.94, 3.635, 12.456], [-1.541, 0.924, 12.852], [0.782, 2.319, 14.252], [0.769, 4.964, 14.254], [-1.295, 0.915, 15.544], [-2.067, 3.637, 16.283], [0.994, 3.643, 16.702], [-2.911, 2.256, 18.931], [-0.528, 0.907, 18.157], [-0.547, 3.633, 18.917], [1.802, 2.282, 18.901], [3.403, 2.333, 21.152], [1.032, 3.697, 22.14], [1.039, 0.964, 21.19], [-1.312, 2.313, 21.248]]}}], "notes_on_the_results": {"notes": ["in 1 of its 2 cells the two crystals have mixed, so the interface isn't abrupt: the barrier there is that of the mixed layer found, and not of the contact's own crystal and face, and the interface energy includes the heat of that reaction, as far as this thin cell and short search let it go", "the search could add or remove atoms at the chemical potentials given, as if from a reservoir, and the interface energy includes what that gained; had the two crystals been their only source, with pure elements left over or the alloy's proportions shifted, the same cells would give 1.88 J/m², or less if those elements reacted in turn"]}, "run_times": ["structure search with the learned potential PET-MAD, 2 runs (75 to 200 atoms): 339 to 666 s each on 16 vCPUs (AMD EPYC, Intel Xeon).", "r²SCAN relaxation in our DFT code, 2 runs (75 to 200 atoms): 134 to 478 s each on 16 vCPUs (Intel Xeon).", "r²SCAN single point in our DFT code (200 atoms): 1,655 s on 16 vCPUs (Intel Xeon).", "r²SCAN single point in our DFT code (75 atoms): 79 s on 16 vCPUs (Intel Xeon)."]}